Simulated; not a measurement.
{"formula": "BaYMg4", "space_group": "F-43m", "property": "Bader charges", "method": {"name": "r²SCAN, with Bader's analysis of the density", "program": "our DFT code", "known_error": "In our tests on over 100 crystals, our DFT code's and VASP's mean charges of an element differed by 0.01 e in the median, and by about 0.3 e at most, in perchlorates, where our DFT code's match a calculation with all the electrons."}, "notes": ["A Bader charge is not an oxidation state: in a salt it's usually smaller, and in an alloy it also counts how the atoms share the space.", "Our own script averages the atoms' charges, and gives any maximum of the density on a bond between two like atoms of a non-metal or metalloid to those atoms.", "Electrons between the atoms, as in an electride, count as an atom's unless the density has a maximum there."], "structure": {"cell": {"a": 8.908}, "sites": [["Ba", "4a", 0, 0, 0], ["Y", "4c", 0.25, 0.25, 0.25], ["Mg", "16e", 0.6237, 0.6237, 0.6237]], "relaxed_in": "r²SCAN", "starting_structure": "a calculated one from the Alexandria database"}, "values": {"mean_charges_e": {"Ba": 0.86, "Y": 0.98, "Mg": -0.46}, "mean_basin_volumes_Å3": {"Ba": 31.4, "Y": 27.9, "Mg": 29.4}}, "ground_state": {"method": "r²SCAN", "program": "our DFT code", "energy_above_hull_meV_per_atom": 53, "magnetic_order": "none"}, "run_times": {"this_property": ["Our DFT code, r²SCAN single point with Bader charges (6 atoms, 8×8×8 k-mesh): 11 s on 4 vCPUs (AMD EPYC)."]}}